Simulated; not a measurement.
{"formula": "YNi6As4", "space_group": "P-6m2", "property": "electric field gradients and quadrupole couplings", "method": {"name": "r²SCAN", "program": "our DFT code", "known_error": "In our tests on 74 crystals, 83 quadrupole couplings of various elements lay typically 10% from the measured ones, and within 25% four times in five, though small ones can be far off."}, "notes": ["The gradients are for atoms at rest. Vzz is the tensor's principal value of largest size. A coupling is the size of eQVzz/h, for the isotope's tabulated quadrupole moment Q (Stone, IAEA, INDC(NDS)-0833, 2021). A site's number counts its element's sites in the structure's order."], "caution": "Some of these results are doubtful; see the notes after them.", "structure": {"cell": {"a": 6.824, "c": 3.736}, "sites": [["Y", "1a", 0, 0, 0], ["Ni", "3j", 0.5388, 0.4612, 0], ["Ni", "3k", 0.204, 0.796, 0.5], ["As", "1c", "1/3", "2/3", 0], ["As", "3k", 0.8125, 0.1875, 0.5]], "relaxed_in": "r²SCAN", "starting_structure": "a calculated one from the Alexandria database"}, "values": {"sites": {"Y": {"Vzz_1e21_V_per_m2": -4.44, "asymmetry": 0.0}, "Ni1": {"Vzz_1e21_V_per_m2": 3.78, "asymmetry": 0.77, "isotope": "61Ni", "quadrupole_coupling_size_MHz": 14.8, "highest_NQR_line_MHz": 8.1}, "Ni2": {"Vzz_1e21_V_per_m2": -1.91, "asymmetry": 0.37, "isotope": "61Ni", "quadrupole_coupling_size_MHz": 7.48, "highest_NQR_line_MHz": 3.82}, "As1": {"Vzz_1e21_V_per_m2": -3.07, "asymmetry": 0.0, "Vzz_axis": "along c", "isotope": "75As", "quadrupole_coupling_size_MHz": 23.1, "highest_NQR_line_MHz": 11.6}, "As2": {"Vzz_1e21_V_per_m2": 3.2, "asymmetry": 0.15, "Vzz_axis": "at right angles to c", "isotope": "75As", "quadrupole_coupling_size_MHz": 24.0, "highest_NQR_line_MHz": 12.1}}}, "ground_state": {"method": "r²SCAN", "program": "our DFT code", "energy_above_hull_meV_per_atom": 69, "magnetic_order": "none"}, "notes_on_the_results": {"notes": ["By Löwdin's projections, As1's p orbital along the axis of Vzz holds 1.36 electrons, and the two across it 1.32 each on average; As2's p orbital along the axis of Vzz holds 1.21 electrons, and the two across it 1.30 each on average. These counts move charge from anions to cations, so they compare only between sites with like neighbours, and to about 0.03 electron. In our tests an imbalance of under 0.2 electron followed the gradient poorly.", "The gradient at Ni1 and Ni2 is less sure than the known error says. In our repeats of gradients over 0.3 × 10²¹ V/m² that passed our other checks, our DFT code's and VASP's sizes differed by over a quarter at 17 of 48 sites of Ni and 12 of 44 of Ir, against 4% of all others.", "At Y, Ni1 and Ni2, a coarser mesh of k-points may change the gradient by up to a quarter, or by 0.04 × 10²¹ V/m² where it is small."]}, "run_times": {"this_property": ["Our DFT code, r²SCAN single point with electric field gradients (11 atoms, 1,700 k-points): 15 s on 16 vCPUs (AMD EPYC).", "Our DFT code, r²SCAN single point with electric field gradients (11 atoms, 832 k-points): 65 s on 4 vCPUs (Intel Xeon).", "Our DFT code, r²SCAN single point (11 atoms, 832 k-points): 83 s on 4 vCPUs (Intel Xeon).", "Together these used 14 vCPU-minutes."]}}